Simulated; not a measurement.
{"formula": "HoMo6Se8", "space_group": "R-3", "property": "surface energy and work function", "of": {"face": "(1 1 -2 0)", "termination": "Se, with Se at 1.17 Å and Mo at 1.48 Å beneath it as cut"}, "method": {"name": "r²SCAN on a slab", "program": "our DFT code", "known_error": "In our r²SCAN tests, work functions were 0.2 eV too low on average and up to 0.7 (37 faces of 16 crystals), and five elements' mean surface energies within 21% of measurement; compounds' are untested."}, "notes": ["The surface stress is rough: in our test on one face of a metal, it went from 0.8 to 1.9 N/m with the mesh and the thickness.", "The cut isn't flat, but goes round some atoms.", "The cut breaks 6.2 Ho–Se (3.09 Å) and 6.2 Mo–Se (2.75 Å) bonds per nm², for the two new faces together.", "The slab is bare and stoichiometric. A learned potential (PET-OMat) chose its cut and starting positions, from which r²SCAN relaxed it. A reconstruction may have been missed, and no other thickness was tried.", "The remaining notes are on the crystal's structure and ground state.", "Ho is calculated as trivalent, with its 4f electrons held in the core, so their moment and levels are left out. Its PAW file is pslibrary's, regenerated with an added f projector that was set by agreement with VASP."], "structure": {"cell": {"a": 9.499, "c": 11.794}, "sites": [["Ho", "3a", 0, 0, 0], ["Mo", "18f", 0.0177, 0.1697, 0.4061], ["Se", "6c", 0, 0, 0.2363], ["Se", "18f", 0.0062, 0.6265, 0.7485]], "relaxed_in": "r²SCAN", "starting_structure": "a calculated one from the Materials Project", "slab": {"atoms": 45, "thickness_A": 14.2, "surface_cell": {"a": 6.75, "b": 9.59, "gamma": 89.3}}}, "values": {"surface_energy_J_per_m2": 0.44, "work_function_eV": 5.16, "tensile_surface_stress_averaged_over_directions_N_per_m": 1.2, "outer_atoms_move_out_from_slab_middle_A": {"Se": 0.05}}, "ground_state": {"method": "r²SCAN", "program": "our DFT code", "energy_above_hull_meV_per_atom": 19, "magnetic_order_without_4f_moments": "none"}, "notes_on_the_results": {"notes": ["The remaining notes are on the crystal's structure and ground state.", "The ground state's Fermi level lies about 0.2 eV below a gap of about 1.0 eV, with 1 hole between them for every 15 atoms."]}, "run_times": {"this_property": ["The learned potential PET-OMat, first guess at the structure, which DFT may not use (15 atoms): 10 s on 4 vCPUs (AMD EPYC).", "The learned potential PET-OMat, screening and relaxations of candidate slabs, 3 runs (at most 112 atoms): from 82 s (1 face) to 5.7 min (15 faces) on 16 vCPUs (AMD EPYC), summing to 9.0 min.", "Our DFT code, r²SCAN relaxation in a fixed cell, 3 runs (cell with vacuum): from 19 min (45 atoms, 24 k-points, 6 steps) to 22 min (60 atoms, 18 k-points, 6 steps) on 16 vCPUs, summing to 63 min.", "Our DFT code, r²SCAN single point, 6 runs: from 2.0 min (15 atoms, 756 k-points) to 11 min (60 atoms, 45 k-points, cell with vacuum) on 16 vCPUs, summing to 39 min.", "Together these used 29 vCPU-hours.", "These runs were for 3 cuts of its faces together."]}}